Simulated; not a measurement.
{"formula": "Cr5(PO4)4", "space_group": "P-1", "property": "electronic permittivity and Born charges", "method": {"name": "HSE06 perturbation theory, with the ions held, on the structure from r²SCAN+U (U = 1 eV on Cr), in its magnetic order and averaged over that order's domains", "program": "dft", "known_error": "In our tests of HSE06 on 15 magnetic insulators, beside four in which it gave no value or didn't finish, the electronic permittivity was typically 6% from the measured one, and no crystal's mean error was much over 10%, except in two compounds of Eu, whose values were 20 and 51% too high."}, "notes": ["The indices and the reflectance, at normal incidence, hold well below the gap and above the vibrations, and the polarisability is by Clausius and Mossotti's relation. A single permittivity is a mean over directions, and the single index and the reflectance follow from the mean electronic permittivity. The principal indices are listed lowest first, and the birefringence is their spread.", "Tensors have x along a and y in the plane of a and b, and a Born tensor is that of the atom at its site's listed position, with a row for each direction of the field. An element's sites are numbered in the structure's order.", "The structure's stability wasn't tested in HSE06.", "The remaining notes are on the crystal's structure and ground state.", "In our tests on oxides, the gap in r²SCAN with a U missed measured ones by 0.5 eV on average, and was about as often too wide as too narrow.", "r²SCAN+U can choose the wrong magnetic order, or give one to a crystal that really has none."], "caution": "Some of these results are doubtful; see the notes after them.", "values": {"electronic_permittivity": 3.11, "refractive_index": 1.76, "principal_refractive_indices": [1.739, 1.766, 1.787], "birefringence": 0.048, "reflectance_below_the_gap": 0.076, "electronic_polarisability_Å3_per_formula_unit": 29.5, "electronic_permittivity_tensor": [[3.1, 0.06, 0], [0.06, 3.09, -0.05], [0, -0.05, 3.15]], "born_charges_e": [{"site": "Cr1", "mean": 2.34, "tensor": [[2.31, -0.29, -0.31], [-0.57, 2.39, 0.03], [-0.08, -0.35, 2.32]]}, {"site": "Cr2", "mean": 3.21, "tensor": [[3.2, 0.15, 0.12], [0.44, 3.16, -0.25], [0.06, 0.15, 3.26]]}, {"site": "Cr3", "mean": 2.3, "tensor": [[2.65, 0.06, -0.1], [-0.02, 2.35, -0.09], [-0.2, -0.16, 1.9]]}, {"site": "P1", "mean": 3.71, "tensor": [[2.77, 0.46, -0.04], [0.39, 3.71, 0.43], [-0.03, 0.02, 4.64]]}, {"site": "P2", "mean": 4.01, "tensor": [[4.21, -0.04, -0.14], [-0.26, 3.78, 0.29], [0.12, 0.18, 4.04]]}, {"site": "O1", "mean": -1.86, "tensor": [[-0.83, -0.4, -0.23], [-0.37, -2.46, -0.78], [-0.2, -0.71, -2.27]]}, {"site": "O2", "mean": -1.72, "tensor": [[-2.04, 0.4, 0.44], [0.33, -1.08, 0.06], [0.36, 0.16, -2.03]]}, {"site": "O3", "mean": -1.91, "tensor": [[-2.34, -0.13, 0.87], [-0.09, -1.32, 0.44], [0.83, 0.49, -2.07]]}, {"site": "O4", "mean": -1.7, "tensor": [[-1.76, 0.81, 0.02], [0.9, -2.14, 0.11], [-0.06, 0.21, -1.19]]}, {"site": "O5", "mean": -1.74, "tensor": [[-1.09, -0.61, 0.02], [-0.49, -2.67, 0.36], [0.03, 0.56, -1.47]]}, {"site": "O6", "mean": -1.65, "tensor": [[-1.73, -0.26, -0.17], [-0.22, -1.15, 0.1], [-0.18, 0.13, -2.08]]}, {"site": "O7", "mean": -1.89, "tensor": [[-1.49, -0.16, 0.27], [-0.22, -2.08, -0.84], [0.29, -0.95, -2.11]]}, {"site": "O8", "mean": -1.93, "tensor": [[-2.71, -0.13, -0.89], [-0.1, -1.29, 0.15], [-0.99, 0.1, -1.77]]}]}, "structure": {"cell": {"a": 5.111, "b": 7.924, "c": 8.124, "alpha": 112.59, "beta": 92, "gamma": 98.46}, "sites": [["Cr", "1a", 0, 0, 0], ["Cr", "2i", 0.1127, 0.2556, 0.7659], ["Cr", "2i", 0.3711, 0.5874, 0.3476], ["P", "2i", 0.1296, 0.1941, 0.4193], ["P", "2i", 0.3606, 0.6939, 0.9711], ["O", "2i", 0.044, 0.0039, 0.2635], ["O", "2i", 0.0941, 0.7487, 0.4552], ["O", "2i", 0.1971, 0.6556, 0.1137], ["O", "2i", 0.2656, 0.8358, 0.9149], ["O", "2i", 0.2354, 0.3363, 0.3482], ["O", "2i", 0.3356, 0.1759, 0.5579], ["O", "2i", 0.3248, 0.504, 0.8024], ["O", "2i", 0.3419, 0.2519, 0.9611]], "relaxed_in": "r²SCAN+U (U = 1 eV on Cr)", "starting_structure": "a calculated one from the Materials Project"}, "ground_state": {"method": "r²SCAN+U", "program": "dft", "energy_above_hull_meV_per_atom": 45, "magnetic_order": "ferrimagnetic", "kind_of_order_is_decided_in_this_method": false}, "notes_on_the_results": {"notes": ["Where the gap without exact exchange is narrow or closed, as it is here, HSE06's electronic permittivity can be far off.", "The remaining notes are on the crystal's structure and ground state.", "The magnetic order is undecided, since the lowest states are too close to rank with confidence.", "The gap depends on the order: in r²SCAN+U and on the same k-points, another state, with opposed spins and no net moment, has a gap that is 0.06 eV narrower.", "In its magnetic order, a distortion shifts atoms by up to 0.01 Å, which is averaged out in the structure that is given."]}, "run_times": {"this_property": ["HSE06 single point (25 atoms, 36 k-points, spin-polarised): 12 min on 16 vCPUs (Intel Xeon).", "HSE06 DFPT permittivity and Born charges with their ground state (25 atoms, 36 k-points, further k-points of its own for the field's response, spin-polarised): 14 min on 32 vCPUs (Intel Xeon).", "Together these used 11 vCPU-hours."]}}